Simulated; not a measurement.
{"formula": "Sr3MgSb2O9", "space_group": "P-3m1", "property": "elastic stiffness", "method": {"name": "r²SCAN, from the stresses under strains of about 1% with the atoms relaxed, at 0 K", "program": "dft", "known_error": "In our tests of r²SCAN on semiconductors and insulators without moments, the bulk modulus was typically 6% from the measured one (167 crystals), and the shear modulus 4%, mostly too high (57)."}, "notes": ["The constants are the independent ones, in Voigt's notation, with x along a and y in the plane of a and b.", "The first three moduli are a polycrystal's, as Hill's means of Reuss's and Voigt's bounds, and they give the sound speeds and the Debye temperature. The hydrostatic bulk modulus is a single crystal's, in the limit of zero pressure. The minimum conductivity is Cahill's estimate of what vibrations alone would carry in the same solid fully disordered, at high temperature, and isn't the crystal's.", "An elastically stable crystal can still have unstable vibrations.", "The values leave out spin–orbit coupling.", "The remaining notes are on the crystal's structure and ground state.", "The gap in r²SCAN is typically 20 to 30% too narrow, by our tests."], "structure": {"cell": {"a": 5.638, "c": 6.935}, "sites": [["Sr", "1a", 0, 0, 0], ["Sr", "2d", "1/3", "2/3", 0.3481], ["Mg", "1b", 0, 0, 0.5], ["Sb", "2d", "1/3", "2/3", 0.8264], ["O", "3e", 0.5, 0, 0], ["O", "6i", 0.1687, 0.8313, 0.674]], "relaxed_in": "r²SCAN", "starting_structure": "a calculated one from the Alexandria database"}, "values": {"bulk_modulus_GPa": 145, "shear_modulus_GPa": 95.9, "young_modulus_GPa": 236, "poisson_ratio": 0.23, "elastically_stable": true, "elastic_constants_GPa": {"C11": 275, "C12": 79.8, "C13": 77.7, "C33": 284, "C44": 91.5, "C14": 4.6}, "density_g_per_cm3": 5.87, "hydrostatic_bulk_modulus_GPa": 145, "bulk_modulus_bounds_GPa": [145, 145], "shear_modulus_bounds_GPa": [95.7, 96.1], "universal_anisotropy_index": 0.02, "bulk_over_shear_modulus": 1.51, "young_moduli_along_x_y_z_GPa": [240, 240, 250], "linear_compressibilities_along_x_y_z_per_TPa": [2.33, 2.33, 2.25], "longitudinal_sound_speed_km_per_s": 6.82, "transverse_sound_speed_km_per_s": 4.04, "mean_sound_speed_km_per_s": 4.48, "debye_temperature_K": 571, "minimum_lattice_thermal_conductivity_W_per_m_K": 1.5}, "ground_state": {"method": "r²SCAN", "program": "dft", "energy_above_hull_meV_per_atom": 0, "magnetic_order": "none"}, "run_times": {"this_property": ["r²SCAN relaxation in a fixed cell for the elastic constants, 5 runs (15 atoms, 5×5×5 k-mesh): from 7 s (2 steps) to 20 s (5 steps) on 16 vCPUs (AMD EPYC), summing to 66 s."]}}